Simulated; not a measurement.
{"material": "amorphous Al₀.₆Si₀.₄O₁.₇ on monolayer WS₂", "family": "amorphous insulators on monolayer channels", "design": {"channel": "WS2", "host": "Al", "guest": "Si", "share": 0.4, "nitrogen": 0}, "what": "one periodic stack of amorphous Al₀.₆Si₀.₄O₁.₇ and monolayer WS₂, with two interfaces", "formula": "Al30W12H8O89S24Si20", "method": "A stack is periodic, with one perfect trigonal prismatic sheet of 12 formula units between the two faces of a film of the insulator. The film was melted and quenched alone by the learned potential PET-MAD, with every mass set to 25 u, and four hydrogens on each face, which extra anions balance (two H₂O in an oxide). Restraints kept it within 21 Å, the anions apart, and each hydrogen on an anion near its face. That potential, with D3's dispersion, laid the sheet on the film and set the stack's height. Then r²SCAN+rVV10 relaxed its atoms for up to about eight steps at Γ, and r²SCAN at one other k-point lined up the sheet and the film's middle by the potentials at their atoms. The insulator's edges are medians over 6 cells of the glass alone, which PET-MAD quenched and r²SCAN relaxed. They are from PBE0 with 1/ε∞ of exact exchange, in one snapshot of PET-MAD's zero-point and 300 K vibrations. The sheet is cut from the 2H crystal, as r²SCAN+rVV10 relaxes that. Its edges are the free sheet's in HSE06, each moved as spin–orbit coupling moves r²SCAN's. The code is our DFT code, but for the crystal, the spin–orbit shifts and the glass's ε∞, which are VASP's.", "check_against_measurements": {"summary": "This method failed its check, against 20 barriers for holes by photoemission on MoS₂ and WS₂ of one or more layers. A change of insulator was 1.31 eV off (root mean square), where 0.5 was allowed and predicting no change gives 1.28. The values were 1.0 eV off, and the worst, one each of TiO₂ and ZnO, 2.5 eV. Three changes of channel on silica were 0.95 eV off, against 0.57. Six conduction edges by internal photoemission were from 0.4 eV too low to 1.4 eV too high. These figures are from before hydrogen was tethered to the anions in the melt. The channel's gap, which the barrier for electrons subtracts, is unchecked, as are the density, the permittivity and the bonds.", "properties": {}}, "caveats": ["The barriers rest on the dipoles of the film's faces, which the potential and the assumed amount of hydrogen set, and the standard errors leave that out. The potential feels no long-range field, and nothing keeps a film unpolarised. So a stack's barriers are for the film's middle, between faces whose own can differ by 2 eV. An insulator that is grown on a sheet may meet it quite differently, and its screening of the sheet's gap isn't included.", "A stack has a gap if r²SCAN gives it over 0.3 eV at its one k-point. The others are averaged in, and the mean is unsound if they are the majority.", "By our own rule, a cell is partly crystallised if its cations' strongest Bragg peak is over half a perfect crystal's. Glassy ones have 0.15 to 0.4 of it, and some lie between.", "The hybrid's gaps of these glasses can miss those of real films by about 2 eV either way. Silica's is 9.9 eV against a measured 8.9 (Afanas'ev and Stesmans, 2000).", "The quick quench leaves defects in some films, such as molecules of water, or silicon with under four anions."], "against_photoemission": "This very pair wasn't compared. In the check's Al₂O₃ on monolayer WS₂, the barrier for holes is 0.32 eV above one group's measured value. This design may miss by another amount.", "this_stack": {"electron_barrier_ev": 2.908, "hole_barrier_ev": 3.144, "r2scan_gap_at_one_k_point_ev": 2.356}, "mean_of_all_stacks": {"electron_barrier_ev": 2.012, "hole_barrier_ev": 4.038, "percent_with_a_gap": 100.0}, "partly_crystallised": false, "strongest_bragg_peak_of_the_cations": 0.253, "closest_pair_across_without_hydrogen": {"atoms": "S–O", "angstrom": 2.83}, "hydrogens_on_no_anion": 0, "quench_ps": 14.1, "structure_from_learned_potential": {"lattice_angstrom": [[10.97, 0.0, 0.0], [-5.485, 9.5, 0.0], [0.0, 0.0, 27.242]], "sites_fractional": [["W", 0.1556, 0.6699, 0.0535], ["S", 0.8226, 0.3371, 0.9964], ["S", 0.823, 0.3378, 0.1112], ["W", 0.3226, 0.004, 0.0532], ["S", 0.9889, 0.6695, 0.9961], ["S", 0.9891, 0.6717, 0.1106], ["W", 0.1559, 0.17, 0.0532], ["S", 0.8228, 0.8378, 0.9951], ["S", 0.8202, 0.8354, 0.1086], ["W", 0.3217, 0.5029, 0.0533], ["S", 0.9893, 0.1707, 0.9959], ["S", 0.9886, 0.1688, 0.1106], ["W", 0.4895, 0.838, 0.0533], ["S", 0.1552, 0.5033, 0.9961], ["S", 0.1561, 0.5039, 0.1107], ["W", 0.489, 0.3369, 0.0536], ["S", 0.1561, 0.0036, 0.9955], ["S", 0.1556, 0.0032, 0.11], ["W", 0.6551, 0.6694, 0.0522], ["S", 0.3226, 0.3368, 0.996], ["S", 0.3221, 0.3371, 0.1107], ["W", 0.8221, 0.0039, 0.0529], ["S", 0.4879, 0.6702, 0.9958], ["S", 0.4901, 0.6711, 0.1099], ["W", 0.6559, 0.1709, 0.0538], ["S", 0.3221, 0.8365, 0.9961], ["S", 0.3224, 0.837, 0.1106], ["W", 0.8224, 0.5034, 0.0536], ["S", 0.4897, 0.1707, 0.9961], ["S", 0.4886, 0.1704, 0.111], ["W", 0.9892, 0.8371, 0.0527], ["S", 0.6561, 0.5022, 0.9957], ["S", 0.6562, 0.505, 0.1105], ["W", 0.9891, 0.3366, 0.0536], ["S", 0.6565, 0.0057, 0.9963], ["S", 0.656, 0.0039, 0.1106], ["O", 0.2364, 0.2561, 0.2328], ["O", 0.7522, 0.8191, 0.379], ["Al", 0.0551, 0.967, 0.6236], ["O", 0.544, 0.5924, 0.6653], ["Al", 0.3191, 0.2229, 0.6405], ["O", 0.4401, 0.6627, 0.8266], ["Al", 0.8832, 0.1929, 0.7167], ["Al", 0.1762, 0.8753, 0.2912], ["O", 0.8966, 0.2097, 0.4442], ["O", 0.0008, 0.8667, 0.4232], ["O", 0.4552, 0.7788, 0.4599], ["O", 0.3285, 0.8822, 0.6093], ["Al", 0.3059, 0.9778, 0.5597], ["O", 0.0578, 0.1311, 0.5026], ["Si", 0.7161, 0.454, 0.7698], ["O", 0.0795, 0.6801, 0.6775], ["O", 0.2667, 0.1636, 0.4264], ["Si", 0.9917, 0.5718, 0.2541], ["Si", 0.5896, 0.7676, 0.2475], ["Si", 0.9282, 0.5831, 0.8165], ["O", 0.0608, 0.4092, 0.3831], ["O", 0.3216, 0.2871, 0.5185], ["O", 0.4503, 0.0887, 0.7067], ["O", 0.8929, 0.5412, 0.7545], ["O", 0.6653, 0.9311, 0.8137], ["O", 0.0153, 0.2502, 0.2932], ["O", 0.7057, 0.9001, 0.2143], ["Si", 0.5192, 0.8196, 0.8444], ["Al", 0.3119, 0.8086, 0.7692], ["Al", 0.2168, 0.6908, 0.6306], ["Al", 0.1235, 0.797, 0.4013], ["O", 0.1338, 0.5949, 0.2276], ["O", 0.6955, 0.3211, 0.678], ["O", 0.5255, 0.8739, 0.3751], ["Si", 0.2818, 0.6652, 0.2629], ["O", 0.8063, 0.9124, 0.4675], ["Si", 0.0536, 0.3635, 0.4386], ["O", 0.9657, 0.4779, 0.3061], ["O", 0.3951, 0.5391, 0.7368], ["O", 0.7395, 0.3517, 0.576], ["Al", 0.7233, 0.7578, 0.6596], ["Al", 0.087, 0.3387, 0.6306], ["O", 0.9154, 0.9765, 0.2804], ["O", 0.758, 0.5151, 0.826], ["O", 0.2359, 0.0872, 0.5858], ["O", 0.9659, 0.9006, 0.1969], ["O", 0.7393, 0.6447, 0.4461], ["Al", 0.4739, 0.7007, 0.6992], ["O", 0.3975, 0.3126, 0.6979], ["Al", 0.4634, 0.2799, 0.5448], ["O", 0.9156, 0.9621, 0.8456], ["Si", 0.9383, 0.0997, 0.3204], ["Al", 0.8874, 0.0819, 0.4908], ["O", 0.3158, 0.5826, 0.5299], ["Si", 0.8278, 0.8131, 0.4305], ["Al", 0.7371, 0.2225, 0.4325], ["O", 0.1331, 0.493, 0.664], ["O", 0.5792, 0.0625, 0.4387], ["O", 0.6393, 0.2842, 0.7686], ["O", 0.6595, 0.8018, 0.7153], ["O", 0.4797, 0.126, 0.5408], ["Al", 0.8087, 0.052, 0.6039], ["Al", 0.1377, 0.4979, 0.5348], ["Al", 0.0558, 0.7216, 0.5451], ["O", 0.1865, 0.0558, 0.6736], ["O", 0.9767, 0.0536, 0.5954], ["O", 0.6901, 0.8727, 0.6236], ["O", 0.4279, 0.6991, 0.2304], ["O", 0.2053, 0.6244, 0.7625], ["O", 0.8621, 0.0498, 0.7565], ["O", 0.7696, 0.5807, 0.6384], ["O", 0.3933, 0.7303, 0.6496], ["O", 0.6929, 0.1073, 0.7222], ["Al", 0.301, 0.5392, 0.79], ["O", 0.9915, 0.4939, 0.839], ["Si", 0.7705, 0.4346, 0.5224], ["O", 0.0331, 0.1008, 0.3644], ["O", 0.9107, 0.8392, 0.6684], ["Si", 0.4594, 0.9002, 0.4251], ["O", 0.1904, 0.9888, 0.2441], ["Al", 0.2753, 0.0172, 0.7153], ["O", 0.2509, 0.541, 0.3001], ["O", 0.2884, 0.8043, 0.2846], ["O", 0.0718, 0.3382, 0.5664], ["O", 0.013, 0.7516, 0.8245], ["O", 0.4622, 0.4329, 0.4441], ["Al", 0.0104, 0.3562, 0.8146], ["Al", 0.0882, 0.4139, 0.3221], ["O", 0.1915, 0.8623, 0.5164], ["O", 0.163, 0.9266, 0.3515], ["O", 0.4659, 0.8356, 0.7415], ["O", 0.4905, 0.3194, 0.6084], ["O", 0.9209, 0.1998, 0.655], ["O", 0.8872, 0.1903, 0.8378], ["O", 0.1797, 0.3891, 0.8165], ["Al", 0.1276, 0.0369, 0.3926], ["O", 0.401, 0.875, 0.8302], ["O", 0.5665, 0.6516, 0.5097], ["O", 0.7778, 0.0488, 0.3389], ["O", 0.7928, 0.1048, 0.5404], ["O", 0.7692, 0.5396, 0.3284], ["O", 0.7836, 0.3544, 0.3881], ["Si", 0.6647, 0.8854, 0.3534], ["Si", 0.5931, 0.5496, 0.4756], ["Al", 0.0593, 0.5316, 0.7169], ["O", 0.5983, 0.7902, 0.3043], ["O", 0.9758, 0.3545, 0.7472], ["Si", 0.6109, 0.1985, 0.7161], ["O", 0.0051, 0.7225, 0.2751], ["O", 0.196, 0.3579, 0.4474], ["Al", 0.9442, 0.7026, 0.6503], ["Al", 0.508, 0.8848, 0.6099], ["O", 0.5111, 0.8461, 0.5491], ["Al", 0.8033, 0.6172, 0.2718], ["Al", 0.6616, 0.1569, 0.5517], ["O", 0.2157, 0.291, 0.6211], ["O", 0.8964, 0.5899, 0.5202], ["Al", 0.6565, 0.9382, 0.7452], ["Al", 0.671, 0.4003, 0.6273], ["O", 0.7365, 0.2951, 0.4915], ["O", 0.9983, 0.6287, 0.3855], ["Si", 0.4881, 0.475, 0.7093], ["O", 0.7237, 0.7115, 0.2455], ["Si", 0.8724, 0.4974, 0.3578], ["O", 0.2205, 0.8962, 0.7609], ["O", 0.5582, 0.8541, 0.9009], ["O", 0.2983, 0.8621, 0.4173], ["O", 0.0302, 0.8032, 0.5977], ["Al", 0.135, 0.1983, 0.5586], ["Si", 0.459, 0.7159, 0.5128], ["O", 0.1144, 0.6143, 0.5759], ["Si", 0.8485, 0.0413, 0.8169], ["O", 0.8409, 0.5171, 0.2287], ["O", 0.6394, 0.0704, 0.6109], ["O", 0.0499, 0.4679, 0.4791], ["O", 0.6186, 0.4398, 0.5153], ["Si", 0.3016, 0.3008, 0.4579], ["Si", 0.8455, 0.8898, 0.2315], ["O", 0.6249, 0.5111, 0.7432], ["H", 0.0636, 0.9392, 0.2153], ["H", 0.2394, 0.282, 0.1988], ["H", 0.2246, 0.0897, 0.2449], ["H", 0.1608, 0.2643, 0.2482], ["H", 0.0824, 0.8105, 0.7992], ["H", 0.9232, 0.8832, 0.8335], ["H", 0.5248, 0.7793, 0.9253], ["H", 0.3624, 0.9004, 0.8576]]}, "structure_after_r2scan": {"lattice_angstrom": [[10.97, 0.0, 0.0], [-5.485, 9.5, 0.0], [0.0, 0.0, 27.242]], "sites_fractional": [["W", 0.1486, 0.6772, 0.0513], ["S", 0.8155, 0.3443, 0.9939], ["S", 0.816, 0.3451, 0.1094], ["W", 0.3155, 0.011, 0.0511], ["S", 0.9822, 0.677, 0.9935], ["S", 0.9824, 0.6785, 0.109], ["W", 0.1484, 0.1769, 0.0511], ["S", 0.8153, 0.8445, 0.993], ["S", 0.8138, 0.8426, 0.1074], ["W", 0.3138, 0.5097, 0.0514], ["S", 0.9818, 0.1776, 0.9936], ["S", 0.9818, 0.1766, 0.109], ["W", 0.4824, 0.8452, 0.0515], ["S", 0.1478, 0.5102, 0.9937], ["S", 0.1484, 0.5106, 0.1091], ["W", 0.482, 0.3442, 0.0514], ["S", 0.149, 0.0109, 0.9933], ["S", 0.1489, 0.0104, 0.1084], ["W", 0.6488, 0.6767, 0.0506], ["S", 0.3151, 0.3438, 0.9937], ["S", 0.3147, 0.3437, 0.1089], ["W", 0.8149, 0.0109, 0.0511], ["S", 0.4805, 0.6763, 0.9944], ["S", 0.4825, 0.6772, 0.1085], ["W", 0.649, 0.1786, 0.0519], ["S", 0.3156, 0.844, 0.9936], ["S", 0.3153, 0.8443, 0.109], ["W", 0.8158, 0.5111, 0.0515], ["S", 0.4826, 0.178, 0.9938], ["S", 0.4812, 0.1774, 0.1092], ["W", 0.9821, 0.8441, 0.0508], ["S", 0.649, 0.5097, 0.9935], ["S", 0.649, 0.5113, 0.1089], ["W", 0.9819, 0.344, 0.0515], ["S", 0.6492, 0.0135, 0.9944], ["S", 0.6489, 0.0115, 0.1092], ["O", 0.2372, 0.2551, 0.2368], ["O", 0.7542, 0.8163, 0.3774], ["Al", 0.0567, 0.9646, 0.6239], ["O", 0.5494, 0.5939, 0.6657], ["Al", 0.3213, 0.2211, 0.6406], ["O", 0.4436, 0.6623, 0.8261], ["Al", 0.885, 0.1932, 0.7171], ["Al", 0.178, 0.8735, 0.2909], ["O", 0.8981, 0.2073, 0.4449], ["O", 0.0017, 0.8653, 0.4226], ["O", 0.4543, 0.7758, 0.4617], ["O", 0.3305, 0.8821, 0.6106], ["Al", 0.3081, 0.9764, 0.5605], ["O", 0.0575, 0.1261, 0.5036], ["Si", 0.7164, 0.4508, 0.7704], ["O", 0.0828, 0.6795, 0.6784], ["O", 0.2679, 0.1622, 0.4262], ["Si", 0.9921, 0.57, 0.2551], ["Si", 0.5896, 0.7659, 0.2474], ["Si", 0.928, 0.5808, 0.8169], ["O", 0.0624, 0.406, 0.3838], ["O", 0.3228, 0.2839, 0.5187], ["O", 0.4508, 0.085, 0.7066], ["O", 0.8927, 0.5385, 0.7549], ["O", 0.6687, 0.9311, 0.8139], ["O", 0.0158, 0.2505, 0.2934], ["O", 0.7047, 0.8949, 0.2127], ["Si", 0.5245, 0.8181, 0.8451], ["Al", 0.3161, 0.8062, 0.7705], ["Al", 0.2197, 0.6893, 0.6314], ["Al", 0.125, 0.7954, 0.401], ["O", 0.1329, 0.5902, 0.2286], ["O", 0.6963, 0.3173, 0.678], ["O", 0.5287, 0.8713, 0.3771], ["Si", 0.2823, 0.662, 0.2632], ["O", 0.806, 0.9104, 0.4662], ["Si", 0.0545, 0.3611, 0.4393], ["O", 0.9671, 0.4772, 0.3075], ["O", 0.3976, 0.5374, 0.7368], ["O", 0.7413, 0.3495, 0.5758], ["Al", 0.727, 0.7608, 0.6614], ["Al", 0.0896, 0.3377, 0.6309], ["O", 0.9137, 0.9779, 0.2793], ["O", 0.7579, 0.5104, 0.8267], ["O", 0.2367, 0.0848, 0.5862], ["O", 0.9626, 0.8927, 0.1967], ["O", 0.7405, 0.6429, 0.4455], ["Al", 0.4775, 0.7004, 0.7], ["O", 0.4016, 0.3127, 0.6972], ["Al", 0.4653, 0.2783, 0.5446], ["O", 0.9188, 0.9619, 0.8454], ["Si", 0.9392, 0.0996, 0.3202], ["Al", 0.888, 0.0783, 0.4909], ["O", 0.3174, 0.576, 0.5304], ["Si", 0.8288, 0.8113, 0.4294], ["Al", 0.7382, 0.2192, 0.4327], ["O", 0.1369, 0.4922, 0.6644], ["O", 0.5801, 0.0596, 0.4403], ["O", 0.6383, 0.2808, 0.7688], ["O", 0.6631, 0.7995, 0.7174], ["O", 0.4811, 0.1241, 0.5412], ["Al", 0.8106, 0.0524, 0.6044], ["Al", 0.1395, 0.495, 0.5353], ["Al", 0.0586, 0.7196, 0.5456], ["O", 0.1884, 0.0532, 0.674], ["O", 0.9774, 0.0512, 0.5964], ["O", 0.6923, 0.8758, 0.6262], ["O", 0.4272, 0.6928, 0.2307], ["O", 0.2093, 0.6226, 0.7629], ["O", 0.8656, 0.0506, 0.7566], ["O", 0.7732, 0.5754, 0.6393], ["O", 0.3958, 0.7296, 0.6507], ["O", 0.6946, 0.1061, 0.723], ["Al", 0.304, 0.5366, 0.7903], ["O", 0.9944, 0.4941, 0.8391], ["Si", 0.7728, 0.4327, 0.5222], ["O", 0.0359, 0.0989, 0.3633], ["O", 0.913, 0.837, 0.669], ["Si", 0.4601, 0.8971, 0.4263], ["O", 0.1887, 0.9853, 0.2438], ["Al", 0.2747, 0.006, 0.7138], ["O", 0.2525, 0.5399, 0.3013], ["O", 0.2901, 0.8027, 0.2839], ["O", 0.0725, 0.3352, 0.5669], ["O", 0.0094, 0.7496, 0.8246], ["O", 0.4633, 0.4316, 0.4445], ["Al", 0.0132, 0.3558, 0.8153], ["Al", 0.0896, 0.4132, 0.3229], ["O", 0.1951, 0.8601, 0.5173], ["O", 0.1658, 0.9248, 0.3514], ["O", 0.4694, 0.835, 0.7418], ["O", 0.4925, 0.3175, 0.6081], ["O", 0.922, 0.2001, 0.6552], ["O", 0.8897, 0.1898, 0.8381], ["O", 0.1821, 0.3869, 0.8167], ["Al", 0.1296, 0.0353, 0.3919], ["O", 0.4039, 0.8705, 0.8319], ["O", 0.5698, 0.6499, 0.5103], ["O", 0.7808, 0.0507, 0.3407], ["O", 0.7933, 0.1013, 0.5406], ["O", 0.77, 0.5384, 0.3297], ["O", 0.7846, 0.3514, 0.3886], ["Si", 0.6672, 0.8863, 0.3536], ["Si", 0.5955, 0.5482, 0.4757], ["Al", 0.0642, 0.531, 0.7173], ["O", 0.5985, 0.7994, 0.3033], ["O", 0.9784, 0.3545, 0.7476], ["Si", 0.6112, 0.1957, 0.7163], ["O", 0.0057, 0.7209, 0.2761], ["O", 0.1969, 0.3557, 0.4488], ["Al", 0.9458, 0.6997, 0.651], ["Al", 0.5103, 0.8848, 0.6112], ["O", 0.511, 0.8394, 0.5513], ["Al", 0.8031, 0.6148, 0.2729], ["Al", 0.6634, 0.1554, 0.5514], ["O", 0.2169, 0.2883, 0.6217], ["O", 0.8987, 0.5883, 0.5206], ["Al", 0.6595, 0.9376, 0.7457], ["Al", 0.6727, 0.3969, 0.6273], ["O", 0.738, 0.2926, 0.4917], ["O", 0.9988, 0.6262, 0.387], ["Si", 0.4914, 0.4747, 0.7092], ["O", 0.7226, 0.7097, 0.2478], ["Si", 0.873, 0.4957, 0.3586], ["O", 0.2239, 0.8926, 0.7617], ["O", 0.5719, 0.8514, 0.9007], ["O", 0.2991, 0.8589, 0.4178], ["O", 0.032, 0.8006, 0.5984], ["Al", 0.1355, 0.1948, 0.5592], ["Si", 0.46, 0.7115, 0.514], ["O", 0.1178, 0.6128, 0.5766], ["Si", 0.8518, 0.0412, 0.8171], ["O", 0.8409, 0.5147, 0.2301], ["O", 0.6405, 0.0705, 0.6108], ["O", 0.0504, 0.4653, 0.48], ["O", 0.6209, 0.4379, 0.515], ["Si", 0.3029, 0.2986, 0.4582], ["Si", 0.8443, 0.8866, 0.2313], ["O", 0.6258, 0.5092, 0.7441], ["H", 0.0608, 0.933, 0.2147], ["H", 0.2398, 0.2861, 0.2035], ["H", 0.2233, 0.0864, 0.2445], ["H", 0.1601, 0.2596, 0.2528], ["H", 0.0833, 0.8087, 0.8007], ["H", 0.9251, 0.8811, 0.8347], ["H", 0.5292, 0.7784, 0.9258], ["H", 0.386, 0.9264, 0.855]]}, "definitions": "The barrier for holes is the channel's valence edge less the insulator's, and that for electrons is the insulator's conduction edge less the channel's. By our own rule, the glass's valence edge passes over one filled level for every 20 anions, which in oxides usually puts it 0.2 to 0.7 eV under the highest, and with nitrogen can put it further. Its conduction edge passes over up to as many empty levels that are spread over fewer than ten atoms.", "run_times": ["r²SCAN and HSE06 on the channel in our DFT code, 2 runs (3 to 12 atoms): 22 to 28 s each on 16 vCPUs (AMD EPYC, Intel Xeon).", "melt, quench and vibrations of the glass with PET-MAD, 6 runs (116 atoms): 2,317 to 2,415 s each on 4 vCPUs (AMD EPYC).", "r²SCAN relaxation of the glass in our DFT code, 6 runs (116 atoms): 118 to 211 s each on 16 vCPUs (AMD EPYC, Intel Xeon).", "levels of the glass in our DFT code, once with HSE06 and twice with dielectric-dependent PBE0, 6 runs (116 atoms): 167 to 314 s each on 16 vCPUs (AMD EPYC, Intel Xeon).", "melt and quench of the film with PET-MAD, 16 runs (147 atoms): 955 to 2,383 s each on 4 vCPUs (AMD EPYC, Intel Xeon).", "relaxation of the sheet on the film with PET-MAD and D3, 16 runs (183 atoms): 334 to 704 s each on 4 vCPUs (AMD EPYC, Intel Xeon).", "r²SCAN+rVV10 relaxation of the stack in our DFT code, 16 runs (183 atoms): 50 to 267 s each on 16 vCPUs (AMD EPYC, Intel Xeon)."]}